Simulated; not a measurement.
{"formula": "CaGa2As2", "space_group": "P6_3/mmc", "property": "point defect", "of": {"defect": "Ca vacancy"}, "method": {"name": "r²SCAN supercell at one k-point, searched from several starting structures in PBEsol, corrected for its size, and set against HSE06's band edges", "program": "VASP 6.6.1, with our DFT code for the band edges and the permittivity, and pydefect 0.10.1 for the correction"}, "notes": ["Two or more of the vacancy's holes can bond the anions around it in many ways, and the search began from few of those. In our tests on cations' vacancies a wider one lowered some states by over 1 eV, and changed the stable charges of 25 of 38, mostly by adding a positive one low in the gap. So at the charges that hold that many holes the energy may be too high, and a stable charge or a level may be missing or wrong. Whether a charge more positive than −1 is stable isn't known, since that turns on an energy that this method can't give."], "caution": "Some of these results are doubtful; see the notes after them.", "values": {"host_band_gap_eV": 0.48, "stable_charges": [-1, -2], "further_charges_may_be_stable": true, "transition_levels": [{"charges": "-1/-2", "above_valence_band_eV": null, "below_conduction_band_eV": null}], "formation_energy_with_fermi_level_at_valence_band_top_eV": {"-1": null, "-2": 0.2}, "formation_energy_with_fermi_level_in_mid_gap_eV": -0.28, "growth_for_these_energies": {"favours_the_defect": "most", "chemical_potentials_from_elements_at_0_K_eV": {"Ca": -2.07}, "in_equilibrium_with": ["solid GaAs from the Materials Project"]}, "opposite_growth": {"chemical_potentials_from_elements_at_0_K_eV": {"Ca": -1.85}, "in_equilibrium_with": ["solid CaGaAs (structure by analogy)"], "adds_to_formation_energy_eV": 0.22}}, "structure": {"cell": {"a": 3.975, "c": 16.729}, "sites": [["Ca", "2a", 0, 0, 0], ["Ga", "4f", "1/3", "2/3", 0.1769], ["As", "4f", "1/3", "2/3", 0.6153]], "relaxed_in": "r²SCAN", "starting_structure": "a guess, made by putting other elements into another crystal's structure, and relaxing or resizing it with learned potentials"}, "ground_state": {"method": "r²SCAN", "program": "our DFT code", "energy_above_hull_meV_per_atom": 0, "magnetic_order": "none"}, "notes_on_the_results": {"notes": ["Charges from +2 to −2 were calculated, in a supercell of 70 atoms whose images lie 10.5 Å apart. There, at one mean-value k-point, away from Γ, VASP relaxed eleven defect structures with PBEsol, and then, with r²SCAN, the best at each charge that the defect held. A relaxation stops, often at its first step in the second functional, once it is predicted to gain under 4 meV more in the first or 8 meV in the second, and that gain is counted. One that runs out of steps may have up to 50 meV left. The size correction (after Kumagai and Oba) uses a static permittivity of 16 to 20 by axis, from our DFT code's perturbation theory with r²SCAN. That functional gives this crystal a direct gap of only 0.44 eV, so the permittivity is a rough one, from a coarse k-mesh that avoids the points of high symmetry.", "Aligned by the mean electrostatic potential, HSE06's valence-band top lies 0.09 eV below r²SCAN's, and its conduction-band bottom 0.14 eV above r²SCAN's, whose gap is 0.25 eV with the supercell's settings. Unless it is said below, a deep level stays put while those edges move, so its depth changes by that edge's shift.", "The level (−1/−2) isn't settled: at a charge of −1, its hole might trap itself in so polar a crystal, and no distortion that would trap it was calculated. It isn't known whether the defect can turn positive.", "At a charge of −2, its 6 nearest As (at first 3.00 Å away) move about 0.05 Å inwards.", "These further numbers aren't settled. With a calculated band mass of 0.15 free-electron masses, a hydrogen-like model would bind the hole at a charge of −1 by roughly 0.027 eV.", "These numbers aren't settled, and are only for information. With the Fermi level at the valence-band top, the formation energy came out at 0.16 eV or less at a charge of 0 and 0.17 eV or less at −1. A bound isn't a run's energy, but that of the next charge with a weakly bound carrier added.", "With the Fermi level less than 0.38 eV below the conduction-band bottom its energy is below zero, so it would form until it had pushed the Fermi level back.", "The remaining notes are on the crystal's structure and ground state.", "In r²SCAN, a gap as narrow as this crystal's is often half the real one, or less."], "on_the_method": {"known_error": "This sort of defect wasn't checked systematically, but donors' levels deeper than 0.1 eV were 0.4 eV from measured ones on average, and anion vacancies' 0.6 eV; formation energies were 0.5 eV off for Schottky and Frenkel pairs, nearly all in halides, and a like calculation of neutral oxygen vacancies was 0.8 eV off."}}, "run_times": {"this_property": ["Our DFT code, r²SCAN single point (10 atoms, 72 k-points): 11 s on 4 vCPUs (Intel Xeon).", "Our DFT code, HSE06 single point with band energies, 2 runs (10 atoms, 98 k-points): 47 s (bands at 1 k-point) and 58 s (bands at 3 k-points) on 16 vCPUs (AMD EPYC).", "Our DFT code, r²SCAN single point with band energies (10 atoms, 128 k-points, bands at 4 k-points): 11 s on 4 vCPUs (Intel Xeon).", "Our DFT code, r²SCAN DFPT permittivity and Born charges with their ground state (10 atoms, 72 k-points): 87 s on 16 vCPUs (AMD EPYC).", "Our DFT code, r²SCAN DFPT Γ-point phonons with their ground state (10 atoms, 72 k-points): 12 min on 16 vCPUs (Intel Xeon).", "pydefect, finite-size charge corrections, 9 runs: 2 to 3 s each on 4 vCPUs (Intel Xeon), summing to 25 s.", "Its runs, timed or not, include those on the perfect crystal, and any on an element, but not those behind its hull of competing phases."]}}